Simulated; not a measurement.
{"formula": "Mg2CdO3", "space_group": "P-3m1", "property": "point defect", "of": {"defect": "Al on Mg's site"}, "method": {"name": "DD-RSH-CAM supercell at one k-point, with the atoms held where r²SCAN left them after a search in PBEsol, and corrected for its size", "program": "VASP 6.6.1, with our DFT code for the band gap and the permittivities, and pydefect 0.10.1 for the correction", "known_error": "Seventeen donors' levels were 0.19 eV from measured ones on average, but the six deeper than 0.1 eV were 0.4 off and the worst 1.7."}, "notes": ["Charges from +1 to −1 were calculated, in a supercell of 72 atoms whose images lie 9.9 Å apart. There, at one mean-value k-point, away from Γ, VASP relaxed ten defect structures with PBEsol, and then, with r²SCAN, the best at each charge that the defect held. A relaxation stops, often at its first step in the second functional, once it is predicted to gain under 4 meV more in the first or 8 meV in the second, and that gain is counted. One that runs out of steps may have up to 50 meV left. The size correction (after Kumagai and Oba) uses a static permittivity of 12.3 to 13.3 by axis.", "Only the nearest neighbours are listed, so longer bonds may be left out.", "The remaining notes are on the crystal's structure and ground state.", "The gap in r²SCAN is typically 20 to 30% too narrow, by our tests."], "caution": "Some of these results are doubtful; see the notes after them.", "structure": {"cell": {"a": 3.08, "c": 7.702}, "sites": [["Mg", "2d", "1/3", "2/3", 0.344], ["Cd", "1a", 0, 0, 0], ["O", "1b", 0, 0, 0.5], ["O", "2d", "1/3", "2/3", 0.8055]], "relaxed_in": "r²SCAN", "starting_structure": "a calculated one from the Open Quantum Materials Database"}, "values": {"host_band_gap_eV": 5.0, "stable_charges": [1, 0], "further_charges_may_be_stable": true, "transition_levels": [{"charges": "+1/0", "above_valence_band_eV": 4.97, "below_conduction_band_eV": 0.03, "kind": "shallow donor"}]}, "ground_state": {"method": "r²SCAN", "program": "our DFT code", "energy_above_hull_meV_per_atom": 53, "magnetic_order": "none"}, "notes_on_the_results": {"notes": ["VASP then ran DD-RSH-CAM on two of the defect's structures and on the perfect cell, with the atoms held. Those are the states that were stable in r²SCAN or might become so, and the hybrid hasn't tested any other charge. The valence-band top is the perfect cell's highest level, moved by r²SCAN's step from its k-point to the true top, and the gap of 5.0 eV is DD-RSH-CAM's by our DFT code. DD-RSH-CAM's share of exact exchange falls from 100% at short range to 26% at long range, which is the inverse of the crystal's electronic permittivity, and is half way between at 0.3 Å.", "As the Fermi level rises through the gap, the defect's charge goes from +1 to 0. (+1/0) is shallow: no deeper state of its electron was found, and a hydrogen-like model with a calculated band mass of 0.33 free-electron masses binds it by roughly 0.026 eV. No negative state was found to be stable in the gap.", "Counting from the valence-band top, the study from r²SCAN's energies, in HSE06's gap of 3.6 eV, has (+1/0) shallow, about 0.026 eV from the conduction-band bottom by a hydrogen-like model.", "At a charge of +1, it has 6 O at 1.96 to 2.00 Å, where Mg had 6 O at 2.12 to 2.15 Å.", "In DD-RSH-CAM some of the charge is in a band at a charge of 0, so that state is left out.", "At a charge of −1 the extra electrons spread widely from each of the search's usual starting structures that settled in PBEsol, whose conduction band lies too low. So four distorted starting structures were relaxed again at a k-point where that band lies 0.57 eV higher. None gave a settled structure with those electrons localised in the gap. A DX centre isn't ruled out.", "These further numbers aren't settled. A state at a charge of 0 isn't counted, since some of the charge is in a band. If it is counted, then by DD-RSH-CAM's own states, at +1 and 0, (+1/0) lies 0.07 eV below the conduction-band bottom. The energy of so spread an electron depends on the cell. At its one k-point, the perfect crystal's lowest empty level lies 0.69 eV above the conduction-band bottom, and the electron gains up to 0.52 eV by exchange with itself.", "A shallow level's depth isn't the hybrid's own, since the model takes its mass and permittivity from the study in r²SCAN. In our tests on nine oxides of Zn, Cd or main-group metals, DD-RSH-CAM's gap was always wider than the measured one, by 0.7 eV on average. So this gap may be too wide, and levels may lie nearer one edge or both than is given."]}, "run_times": {"this_property": ["Our DFT code, r²SCAN DFPT permittivity and Born charges with their ground state (6 atoms, 243 k-points, further k-points of its own for the field's response): 16 s on 4 vCPUs (AMD EPYC).", "Our DFT code, RPA@r²SCAN dielectric matrix at one q-point with its ground state (6 atoms, 9 k-points, 568 empty bands, 150 eV screening cutoff): 6 s on 4 vCPUs (Intel Xeon).", "Our DFT code, DD-RSH-CAM single point (6 atoms, 144 k-points): 16 s on 16 vCPUs (Intel Xeon).", "Our DFT code, DD-RSH-CAM's screened stand-in single point with band energies (6 atoms, 144 k-points, bands at 3 k-points): 24 s on 16 vCPUs (Intel Xeon).", "Our DFT code, r²SCAN single point (6 atoms, 144 k-points): 4 s on 4 vCPUs (Intel Xeon 6975P-C).", "Our DFT code, HSE06 single point with band energies (6 atoms, 144 k-points, bands at 3 k-points): 22 s on 16 vCPUs (Intel Xeon).", "Our DFT code, r²SCAN single point with band energies (6 atoms, 400 k-points, bands at 4 k-points): 8 s on 4 vCPUs (Intel Xeon).", "Our DFT code, r²SCAN DFPT Γ-point phonons, permittivity and Born charges with their ground state (6 atoms, 243 k-points, further k-points of its own for the field's response): 14 s on 16 vCPUs (AMD EPYC).", "pydefect, finite-size charge corrections, 10 runs: 2 to 3 s each on 4 vCPUs, summing to 22 s.", "Its runs, timed or not, include those on the perfect crystal, and the semilocal search for the defect's structures."]}}